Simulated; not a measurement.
{"what": "The passage of one Zn atom through graphene with a divacancy rebuilt as three pentagons and three heptagons.", "series": ["Metals through graphene with a divacancy rebuilt as three pentagons and three heptagons (the metal changes)", "Zn through openings in graphene (the opening changes)"], "method": "Plane-wave PAW DFT in our DFT code, with a smooth cutoff about 390 eV, Gaussian smearing of 0.05 eV, a dipole correction and a search for lower electronic states at each minimum and top. Structures, and every value that names no other method, are from r²SCAN+rVV10 on a shifted 2×2 k-mesh, at its own lattice constant. The values of HSE06+rVV10, rev-vdW-DF2, RPBE are single points at those structures, and not their own minima or saddles. HSE06's rVV10 has our DFT code's own fitted damping. RPBE has no dispersion. Each value under energies includes the change that r²SCAN+rVV10 gave on a shifted 4×4 k-mesh. The periodic cell is neutral, with one guest, and the sheet free-standing, with no substrate, metal film or field. Energies are static, with no zero-point or thermal terms, and with collinear spin and no spin–orbit coupling.", "search": "The learned potential PET-MAD-S 1.6 proposed the structures: it dropped the atom on up to ten spots of each face (or of one, where they're alike) and put it at 16 random places in the sheet, all within 2.3 Å of the defect's middle, and relaxed 5 ways through, of which 2 had their minima relaxed in DFT. The minima and tops given here were then relaxed in r²SCAN+rVV10, with every atom free and the cell fixed, the tops by a climbing elastic band. The atom was also dropped into the widest channel in r²SCAN+rVV10 itself. The path is the lowest over all those hops, which may be joined through copies by symmetry. Hops that looked far lower than the highest weren't climbed. No path was tried on which the atom stays behind in place of one of the sheet's, so a lower route may exist. The landings and the path were chosen on the coarser k-mesh. In choosing the deepest minimum, one more within 0.15 eV of the lowest was also compared on the finer one.", "lab_check": "The barriers are unchecked, as we found no measured one for a metal's passage through a known opening. Against related measurements, mostly on supported sheets or bulk crystals, r²SCAN+rVV10 missed two of our marks. Taking a top under the free atom's energy plus 0.3 eV as passable, it gave 4 of 5 reported outcomes (3 of them inferred with DFT's help), but not the only one that was blocked, Au at bilayer silica. For K on graphene it gave a binding 46% (0.46 eV) stronger, and a height just over 7% lower, than those on graphite, against marks of 25% and 7%. It met our marks on 6 bond lengths in graphene's holes (1.2% off on average; 4 are EXAFS fits of N-doped carbon powders) and on adatoms' sites and magnetism (5 of 6 right, but not Co's site).", "known_errors": "The search can miss a lower path or minimum. A second one, with other random starts and twice the effort, moved 5 of 58 random cases' barriers by over 0.1 eV: one down by 0.4 eV (53%), and four up by 8 to 14%. Another learned potential led DFT to a barrier over 0.1 eV lower in 2 of 27 (by 4 to 5%), and to such a deeper minimum in 1 of 28 (by 7% of its binding). Cells about twice as large moved 10 barriers by 0.05 eV on average (1.5% of their mean, but 45% of the smallest), and their binding energies by up to 7%, though the cases that depend most on the k-mesh weren't among them. In 4 cases VASP, on the same structures, differed by up to 0.02 eV in the barrier (at most 8%) and up to 0.13 eV in the binding energy (29% of that one).", "definitions": "A minimum counts if the guest has pulled none of the sheet's atoms from its place and lies within 3.1 Å of the defect's axis, or else only where no other was found. A landing is the lowest such one that an atom dropped from that side relaxed into, which can lie within the sheet, or at which the proposed paths stopped at over 0.5 Å from the middle on that side, if the way from there has the same top. A barrier is the path's top over that landing, so it leaves out the energy to get away again afterwards. The binding energy is the free atom's and the empty sheet's, less that of the deepest minimum that counts, which needn't lie on the path. A height is over the sheet's middle plane, as that lies about the atom. The solid metal is hcp Zn.", "empty_sheet": {"cell": "C70", "unstrained_lattice_constant_A": 2.455, "faces_are_alike": true, "widest_straight_channel_radius_to_the_nuclei_A": 1.59, "buckling_A": 0.01, "cell_moment_muB": {"r²SCAN+rVV10": 0.0, "HSE06+rVV10": 0.0, "rev-vdW-DF2": 0.0, "RPBE": 0.0}, "about_the_moments": "On the finer k-mesh r²SCAN+rVV10 gives the cell 0.72 μB, so these moments, and the splitting of any levels, come partly from the coarser one.", "work_function_of_the_upper_face_eV": 4.74, "about": "This is the lowest form that was found from starts near the plain cut. One whose atoms have hopped to other sites could be lower."}, "free_atom_moment_muB": {"r²SCAN+rVV10": 0.0, "HSE06+rVV10": 0.0, "rev-vdW-DF2": 0.0, "RPBE": 0.0}, "energies": {"barrier_from_above_eV": {"r²SCAN+rVV10": 4.66, "HSE06+rVV10": 5.22, "rev-vdW-DF2": 5.29, "RPBE": 5.69}, "binding_energy_eV": {"r²SCAN+rVV10": 0.15, "HSE06+rVV10": 0.16, "rev-vdW-DF2": 0.13, "RPBE": -0.11}, "top_over_the_free_atom_eV": {"r²SCAN+rVV10": 4.51, "HSE06+rVV10": 5.06, "rev-vdW-DF2": 5.16, "RPBE": 5.8}, "deepest_minimum_over_the_solid_metal_eV": {"r²SCAN+rVV10": 1.53}, "top_over_the_solid_metal_eV": {"r²SCAN+rVV10": 6.2}, "deepest_minimum_over_an_adatom_on_the_perfect_sheet_eV": {"r²SCAN+rVV10": -0.01, "HSE06+rVV10": -0.01, "rev-vdW-DF2": 0.0, "RPBE": 0.01}, "top_over_an_adatom_on_the_perfect_sheet_eV": {"r²SCAN+rVV10": 4.66, "HSE06+rVV10": 5.22, "rev-vdW-DF2": 5.29, "RPBE": 5.7}}, "agreement": {"barrier_from_above": "The 4 functionals span 1.03 eV (22% of r²SCAN+rVV10's value), and agree on the sign.", "binding_energy": "The 4 functionals span 0.27 eV (180% of r²SCAN+rVV10's value), and differ in sign.", "top_over_the_free_atom": "The 4 functionals span 1.29 eV (29% of r²SCAN+rVV10's value), and agree on the sign."}, "rates": {"about": "log₁₀ of the passages a second of an atom at the upper landing, by Arrhenius's law with an assumed, and not calculated, attempt frequency of 10¹³ per second. It leaves out getting away on the far side, and the atom's leaving by easier ways.", "at_100_C": {"r²SCAN+rVV10": -49.9, "HSE06+rVV10": -57.5, "rev-vdW-DF2": -58.4, "RPBE": -63.8, "spread_in_decades": 13.9}, "at_400_C": {"r²SCAN+rVV10": -21.9, "HSE06+rVV10": -26.1, "rev-vdW-DF2": -26.6, "RPBE": -29.6, "spread_in_decades": 7.7}}, "landing_from_above": {"height_A": 3.17, "nearest_neighbours_A": {"C": [3.53, 3.54, 3.57, 3.58, 3.61, 3.7, 3.71]}, "guest_hirshfeld_moment_muB": 0.0, "guest_bader_charge_e": 0.02, "largest_move_of_a_sheet_atom_A": 0.03, "cell_moment_muB": {"r²SCAN+rVV10": 0.0, "HSE06+rVV10": 0.0, "rev-vdW-DF2": 0.0, "RPBE": 0.0}, "about_the_moments": "On the finer k-mesh r²SCAN+rVV10 gives the cell 0.61 μB, so these moments, and the splitting of any levels, come partly from the coarser one.", "work_function_of_the_upper_face_eV": 4.85}, "top_of_the_path": {"height_A": -0.25, "nearest_neighbours_A": {"C": [1.88, 1.88, 1.92, 1.92, 2.14]}, "guest_hirshfeld_moment_muB": 0.0, "guest_bader_charge_e": 0.97, "sheet_bonds_opened": ["C–C from 1.52 to 2.63 Å", "C–C from 1.52 to 2.63 Å"], "largest_move_of_a_sheet_atom_A": 0.83, "cell_moment_muB": {"r²SCAN+rVV10": 0.0, "HSE06+rVV10": 0.0, "rev-vdW-DF2": 0.0, "RPBE": 0.0}, "work_function_of_the_upper_face_eV": 4.58, "energy_of_bending_the_sheet_alone_eV": 8.13}, "path": {"about": "From above to below, in r²SCAN+rVV10, without the finer mesh. Energies count from the landing from above, and the images' include the smearing's entropy.", "steps": [{"minimum_eV": 0.0, "height_A": 3.17, "nearest_neighbours_A": {"C": [3.53, 3.54, 3.57, 3.58, 3.61, 3.7, 3.71]}}, {"hop": "climbed", "top_eV": 4.67, "images_height_A": [3.17, 3.26, 2.18, 0.65, 0.2, -0.25, -1.2, -3.08, -3.17], "images_eV": [0.0, 0.01, 0.53, 4.51, 4.57, 4.67, 3.6, 0.01, 0.0], "images_cell_moment_muB": [0, 0, 0, 0, 0, 0, 0, 0, 0]}, {"minimum_eV": 0.0, "height_A": -3.17, "nearest_neighbours_A": {"C": [3.53, 3.54, 3.57, 3.58, 3.61, 3.7, 3.71]}}], "crosses_this_far_from_the_axis_A": 1.5, "higher_paths_tops_eV": [4.7]}, "structures": {"about": "Cartesian positions in Å, from r²SCAN+rVV10, of the guest and of 24 of the sheet's atoms about its way.", "cell": [[14.728, 0.0, 0.0], [-7.364, 12.755, 0.0], [0.0, 0.0, 14.0]], "empty": ["C -1.27 3.60 0.00", "C -0.17 2.70 0.00", "C 2.36 -2.65 0.00", "C 3.62 -3.43 0.00", "C 2.42 -1.20 0.00", "C 2.42 1.20 0.00", "C 3.75 0.69 0.00", "C 1.12 3.37 0.00", "C 2.36 2.65 0.00", "C 3.75 -0.70 0.00", "C -3.47 0.72 0.00", "C -2.48 -2.90 0.00", "C -1.27 -3.59 0.00", "C -3.48 -0.72 0.00", "C -2.25 -1.50 0.00", "C -2.25 1.50 0.00", "C -2.48 2.90 0.00", "C 1.16 -4.84 0.00", "C -0.17 -2.70 0.00", "C 1.12 -3.37 0.00", "C 0.00 0.00 0.00", "C 1.49 0.00 0.00", "C -0.74 1.29 0.00", "C -0.74 -1.29 0.00"], "landing_from_above": ["Zn 0.82 -1.50 3.17", "C -1.27 3.59 0.00", "C -0.17 2.70 0.00", "C 2.36 -2.65 -0.01", "C 3.61 -3.43 0.00", "C 2.42 -1.20 -0.01", "C 2.42 1.20 -0.01", "C 3.75 0.70 -0.01", "C 1.12 3.37 0.01", "C 2.36 2.65 0.00", "C 3.75 -0.69 -0.01", "C -3.48 0.72 -0.01", "C -2.48 -2.90 0.02", "C -1.27 -3.60 0.01", "C -3.48 -0.72 0.00", "C -2.25 -1.50 0.01", "C -2.25 1.50 -0.01", "C -2.48 2.90 -0.01", "C 1.16 -4.84 -0.01", "C -0.17 -2.70 0.00", "C 1.12 -3.37 -0.01", "C 0.00 0.00 -0.01", "C 1.49 0.00 -0.01", "C -0.74 1.29 0.00", "C -0.74 -1.29 0.00"], "top_of_the_path": ["Zn 0.74 -1.28 -0.39", "C -1.33 3.71 0.32", "C -0.24 2.86 0.36", "C 2.54 -2.94 -0.70", "C 3.76 -3.60 -0.46", "C 2.56 -1.55 -0.74", "C 2.33 1.23 0.20", "C 3.64 0.61 -0.10", "C 1.10 3.44 0.30", "C 2.34 2.71 0.26", "C 3.70 -0.78 -0.42", "C -3.53 0.77 0.30", "C -2.35 -2.84 -0.08", "C -1.17 -3.60 -0.40", "C -3.51 -0.67 0.26", "C -2.23 -1.41 0.21", "C -2.36 1.64 0.35", "C -2.55 3.01 0.32", "C 1.24 -5.05 -0.46", "C 0.05 -2.99 -0.74", "C 1.27 -3.67 -0.70", "C -0.23 0.40 0.52", "C 1.23 0.38 0.44", "C -0.90 1.57 0.40", "C -0.94 -0.87 0.45"]}, "run_times": ["relaxation with r²SCAN+rVV10 in our DFT code (2 atoms): 4 s on 8 vCPUs (AMD EPYC).", "starting structures, relaxed by the learned potential PET-MAD-S 1.6 (70 atoms): 69 s on 4 vCPUs (AMD EPYC).", "r²SCAN+rVV10 relaxations in our DFT code, with searches for lower electronic states, 10 runs (70 to 71 atoms): 52 to 600 s each on 16 vCPUs (AMD EPYC, AMD EPYC 9755, Intel Xeon).", "a search for resting places and paths, by the learned potential PET-MAD-S 1.6 (71 atoms): 528 s on 8 vCPUs (AMD EPYC).", "r²SCAN+rVV10 climbing elastic band in our DFT code, with a search for lower electronic states at its top, 2 runs (71 atoms): 533 to 2,219 s each on 16 vCPUs (AMD EPYC, Intel Xeon).", "single points in our DFT code, with searches for lower electronic states, by r²SCAN+rVV10, rev-vdW-DF2, RPBE, 5 runs (1 to 71 atoms): 28 to 602 s each on 16 vCPUs (AMD EPYC, Intel Xeon 6975P-C).", "HSE06+rVV10 single point in our DFT code, started from r²SCAN+rVV10's, with searches for lower electronic states, 2 runs (71 atoms): 22 to 28 s each on one H100.", "single points in our DFT code, with searches for lower electronic states, by r²SCAN+rVV10 (70 atoms): 376 s on 16 vCPUs (Intel Xeon).", "HSE06+rVV10 single point in our DFT code, started from r²SCAN+rVV10's, with searches for lower electronic states, 2 runs (1 to 70 atoms): 15 to 21 s each on one H200.", "r²SCAN+rVV10 relaxation of the solid metal in our DFT code (2 atoms): 16 s on 8 vCPUs (AMD EPYC)."]}